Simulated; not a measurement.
{"formula": "Ba4PdAs", "space_group": "P2/m", "property": "magnetic ground state among collinear orders", "method": {"name": "r²SCAN+rVV10", "program": "dft", "known_error": "On metals with no moment on V to Ni or in an f shell in our tests, it told rightly whether a magnet has a net moment or is an antiferromagnet in 4 of 7, gave moments to 7 of 18 that have no magnetic order, and made weak magnets' moments several times too large. Its competing phases and elements may have used any of our builds. Put on one zero, their energies agreed within 0.13 meV per atom in nine of ten, but about one magnetic run in fifty ended in another state."}, "notes": ["The moments are spins alone, and a site's is that within a sphere whose radius is about 0.4 of its atom's shortest bond.", "A label such as Ba1 counts that element's sites, in the structure's order."], "structure": {"cell": {"a": 8.123, "b": 4.661, "c": 8.112, "beta": 109.98}, "sites": [["Ba", "2m", 0.2281, 0, 0.7508], ["Ba", "2n", 0.2283, 0.5, 0.2457], ["Pd", "1a", 0, 0, 0], ["As", "1f", 0, 0.5, 0.5]], "relaxed_in": "r²SCAN+rVV10", "starting_structure": "a calculated one from the Alexandria database"}, "values": {"magnetic_order": "antiferromagnetic", "kind_of_order_is_decided_in_this_method": false, "net_moment_μB_per_formula_unit": 0.0, "site_moments_μB": {"Ba1": [0.01, -0.01], "As": [0.01, -0.01]}}, "ground_state": {"method": "r²SCAN+rVV10", "program": "dft", "energy_above_hull_meV_per_atom": null}, "notes_on_the_results": {"notes": ["The magnetic order is undecided, since the lowest states are too close to rank with confidence. The values are for one of them. The spin density's absolute value adds up to 1.19 μB per formula unit, and the moments within atomic spheres, without their signs, to 0.04. Before it's relaxed, this state lies 11.2 meV per atom below the one without spin. Another pattern of the spins is too close in energy to rank, so the pattern is in doubt, and with it the bands near the Fermi level. DFT often gives a metal weak moments that the real one lacks, so this one's may not be real.", "This is the lowest state found from 18 collinear starts. The lowest ferrimagnetic state lies 1.7 meV per atom above this one, with the full k-points and before either is relaxed.", "The energy above the hull has no value, since the competing phases weren't searched for spins that no one atom holds, which could lower them too. The crystal's state without spin lies at least 80 meV per atom above the hull, by our list of measured and predicted phases in the same method, and perhaps much more."]}}